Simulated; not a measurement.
{"formula": "Pd8AlGe2", "space_group": "Immm", "property": "optical response and colour of a metal", "method": {"name": "r²SCAN", "program": "dft", "known_error": "In our tests on 21 metals, its reflectance near 633 nm missed the measured one by 4 percentage points in the median, but by 19 to 28 in copper, TiN and AuAl₂, and in an earlier test by 38 in VN."}, "notes": ["The spectrum is that of independent particles, without local fields or spin–orbit coupling. The free electrons' damping isn't calculated, but taken as 0.1 eV. The transitions between bands are smeared by 0.1 eV, and their lifetimes, which would smooth peaks and dips, are left out.", "A reflectance is a flat surface's at normal incidence, and the colour is that of its mirror reflection in daylight. They and ε are means over polarisations. The film is free-standing and has that mean ε, and the sunlight is AM1.5G. The sphere is far smaller than the wavelength, and a value for a range is a mean over photon energy.", "The lowest plasmon is taken as the first energy at which ε₁ rises through zero with an ε₂ under 2, or under 5 if that zero is sharp."], "structure": {"cell": {"a": 3.989, "b": 7.039, "c": 11.748}, "sites": [["Pd", "4g", 0, 0.3074, 0], ["Pd", "4i", 0, 0, 0.1375], ["Pd", "8l", 0, 0.2237, 0.336], ["Al", "2b", 0, 0.5, 0.5], ["Ge", "4j", 0.5, 0, 0.3155]], "relaxed_in": "r²SCAN", "starting_structure": "a calculated one from the Alexandria database"}, "values": {"unscreened_plasma_energy_of_free_electrons_eV": 4.71, "least_unscreened_plasma_energy_over_polarisations_eV": 4.27, "polarisation_of_plasmon_and_onset": "along b", "lowest_plasmon_eV": null, "interband_onset_eV": null, "reflectance_percent": {"450 nm": 58, "550 nm": 60, "633 nm": 62, "650 nm": 62}, "permittivity_at_633_nm": {"ε1": -6.6, "ε2": 22}, "interband_ε2": {"0.5 eV": 48, "0.75 eV": 38, "1 eV": 37, "1.25 eV": 34, "1.5 eV": 29, "2 eV": 21, "3 eV": 10, "5 eV": 6.1}, "plasmonic_quality_−ε1/ε2_at_633_nm": 0.3, "colour_CIELAB": {"L*": 82, "a*": 0, "b*": 2, "C*": 2}, "sunlight_absorbed_by_an_opaque_piece_percent": 36, "daylight_through_a_10_nm_film_percent": 23, "width_of_hyperbolic_range_eV": 0.0, "absorption_of_a_small_sphere_in_water_um2_per_um3": {"400 to 700 nm": 17, "700 to 1350 nm": 4.5}, "mean_interband_ε2_from_800_to_2500_nm": 36}, "ground_state": {"method": "r²SCAN", "program": "dft", "energy_above_hull_meV_per_atom": 23, "magnetic_order": "none"}, "notes_on_the_results": {"notes": ["The free electrons' plasma energy is 4.71 eV (4.5 along a, 5.3 along b and 4.3 along c). The plasmon is given for light polarised along b, where the crystal conducts best. That polarisation's ε₁ first rises through zero at 4.48 eV, but with an ε₂ of 6.0 that is too damped to count as a plasmon. That polarisation has no plasmon up to 24 eV.", "For light polarised along b, the ε₂ of the transitions between bands is already over 1 at 0.3 eV, the lowest energy that is looked at, so no onset is given.", "At 633 nm, depending on the polarisation, it reflects 60% along a, 62% along b and 63% along c, a contrast of 2 points by the unrounded values.", "The absorption of a small sphere of it in water has no strong, clear peak between 0.5 and 5 eV, but rises to 62 μm² per μm³ by 5 eV. The sphere's plasmon needs ε₁ near −3.5 and a small ε₂.", "From 5.56 eV to 7.75 eV, ε₁ is negative for one polarisation and positive for another, and that is the widest of several such stretches. But to count as hyperbolic it has to be larger in size than ε₂ in both, and no such range is 0.05 eV wide. Within that stretch it comes nearest at 6.57 eV, where ε is −0.24 + 4.7i along a, 0.10 + 4.8i along b and 0.24 + 4.8i along c."]}, "run_times": {"this_property": ["r²SCAN single point with independent-particle optics (11 atoms, 432 k-points, 180 bands, k·p interpolation between the k-points): 2.6 min on 4 vCPUs (AMD EPYC)."]}}